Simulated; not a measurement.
{"formula": "NH4AlBr4", "space_group": "I4_1/a", "property": "relaxed structure and formation energy", "method": {"name": "r²SCAN+rVV10", "program": "dft", "known_error": "On molecular and organic crystals with hydrogen in our tests, none with a Hubbard U, it put 14 formation energies 0.1 eV per atom below their measured enthalpies, and made volumes 5% too small, on average. Its competing phases and elements may have used any of our builds. Put on one zero, their energies agreed within 0.13 meV per atom in nine of ten, but about one magnetic run in fifty ended in another state."}, "notes": ["The hull is built from a list of measured and predicted phases of these elements, in the same method. Most of those were relaxed by a learned potential and then loosely by DFT, which in a few left the potential's cell as it was.", "The formation energy leaves out zero-point energy, which matters with so much hydrogen, and in our tests those of compounds rich in N–H bonds lay 0.06 to 0.19 eV per atom below their measured enthalpies.", "The cohesive energy is relative to free atoms, and not to free molecules.", "Our list of phases has no other structure of this formula, so none was compared.", "In a crystal of molecules, the gap in r²SCAN+rVV10 was typically 35 to 45% narrower than by G₀W₀ in our tests."], "caution": "Some of these results are doubtful; see the notes after them.", "values": {"formation_energy_eV_per_atom": -0.886, "energy_above_hull_meV_per_atom": 0, "cohesive_energy_eV_per_atom": 3.27, "band_gap_eV": 4.6, "gap_is_direct": false, "least_direct_gap_eV": 4.62, "density_g_per_cm3": 2.98, "volume_Å3_per_atom": 20.35, "magnetic_order": "none", "dimensions_of_bonding": 0, "is_polar": false, "nearest_neighbours_Å": {"N–H": 1.03, "Al–Br": 2.31}, "neighbours": {"N": "4 H at 1.03 Å", "H": "1 N at 1.03 Å, facing 1 Br at 2.48 Å (N–H···Br 158°)", "Al": "4 Br at 2.31 Å [AlBr₄ tetrahedron]", "Br": "1 Al at 2.31 Å"}, "lowest_mixture_of_other_formulas": [{"formula": "NH4Br", "space_group": "P-43m", "share_of_atoms": 0.6, "formation_energy_eV_per_atom": -0.6, "structure_is_from": "the Materials Project"}, {"formula": "AlBr3", "space_group": "C2/m", "share_of_atoms": 0.4, "formation_energy_eV_per_atom": -1.246, "structure_is_by_analogy": true}], "energy_above_that_mixture_meV_per_atom": -28}, "structure": {"origin_choice": 2, "cell": {"a": 6.994, "c": 16.636}, "sites": [["N", "4a", 0, 0.25, 0.125], ["H", "16f", 0.0862, 0.1654, 0.0899], ["Al", "4b", 0, 0.25, 0.625], ["Br", "16f", 0.1249, 0.4909, 0.7046]], "relaxed_in": "r²SCAN+rVV10", "before_relaxation": {"source": "a calculated one, made by putting other elements into a structure from the Materials Project or the Crystallography Open Database and relaxing it with the learned potential PET-OMat", "space_group": "I4_1/a", "origin_choice": 2, "cell": {"a": 6.906, "c": 20.917}, "sites": [["N", "4a", 0, 0.25, 0.125], ["H", "16f", 0.0768, 0.1519, 0.0971], ["Al", "4b", 0, 0.25, 0.625], ["Br", "16f", 0.1269, 0.4893, 0.6916]]}}, "notes_on_the_results": {"notes": ["DFT reaches this structure both by itself and after a learned potential has taken the relaxation's first steps. No distortion of lower symmetry was looked for, except any that an order of spins or orbitals brings, so the crystal may be unstable against one.", "The crystal's relaxation moved far from the starting structure.", "The strongest bonds, judged by their lengths, form separate NH₄ and AlBr₄ groups, and the shortest contact between those is H–Br at 2.48 Å. Between atoms other than H it is N–Br at 3.45 Å.", "The formation energy is relative to N₂ molecules, H₂ molecules, fcc Al and solid Br₂.", "The AlBr₃ in the mixture lies 26 meV per atom below a measured form, which is in space group P2_1/c (COD 1557154).", "No moments survive from a start with parallel spins.", "The band gap is indirect, from a point near k = (0.17, 0.11, 0.08) to Γ. At their nearest, the two edges' k-points lie 0.18 Å⁻¹ apart. The least direct gap lies at Γ. Here k is in the reciprocal axes of the conventional cell."]}, "run_times": {"relaxation_and_ground_state": ["r²SCAN+rVV10 single point, 2 runs (20 atoms, 32 k-points, spin-polarised): 7 to 8 s each on 16 vCPUs (Intel Xeon).", "r²SCAN+rVV10 relaxation, 4 runs (20 atoms): from 8 s (16 k-points, 5 steps) to 11 s (32 k-points, 7 steps) on 16 vCPUs (Intel Xeon), summing to 39 s.", "r²SCAN+rVV10 single point with band energies, 2 runs (20 atoms, 32 k-points): 5 s (bands at 13 k-points) and 8 s (bands at 35 k-points) on 16 vCPUs (Intel Xeon).", "Together these used 18 vCPU-minutes."]}}